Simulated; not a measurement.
{"formula": "PaPd6Tl", "space_group": "P4/mmm", "property": "plasma frequency and Fermi velocity", "method": {"name": "r²SCAN", "program": "The DFT code and BoltzTraP2 26.3.1", "known_error": "In our tests on 28 metals, its plasma frequencies missed the measured ones by 13% in the median and were mostly too high, most of all in the magnets Fe and FeSn, at 1.7 and 2.6 times the measured."}, "notes": ["BoltzTraP2 interpolated the bands from 160 irreducible k-points. The sums over the Fermi surface are at 300 K, without spin–orbit coupling. The plasma frequency is Drude's, unscreened. All electrons are taken to have one mean free path λ, which isn't calculated. Correlations that make electrons heavier are left out.", "In reality an actinide's 5f bands are much changed by spin–orbit coupling and by correlation, which are left out, so these figures are only a rough guide wherever those bands reach the Fermi level.", "The remaining notes are on the crystal's structure and ground state.", "Few compounds of Pa have been made, so a missing competing phase is likelier than usual.", "DFT can miss strong correlation in the 5f bands of protactinium, so the real states at the Fermi level may be quite different."], "values": {"plasma_frequency_eV": 2.27, "rms_fermi_velocity_1e5_m_per_s": 4.95, "resistivity_times_mean_free_path_1e-16_ohm_m2": 49.2, "lowest_plasma_frequency_eV": 1.57, "highest_plasma_frequency_eV": 2.55, "resistivity_times_mean_free_path_along_best_axis_1e-16_ohm_m2": 40.0, "resistivity_times_mean_free_path_along_worst_axis_1e-16_ohm_m2": 92.0}, "structure": {"cell": {"a": 4.098, "c": 8.123}, "sites": [["Pa", "1a", 0, 0, 0], ["Pd", "1c", 0.5, 0.5, 0], ["Pd", "1d", 0.5, 0.5, 0.5], ["Pd", "4i", 0, 0.5, 0.242], ["Tl", "1b", 0, 0, 0.5]], "relaxed_in": "r²SCAN", "starting_structure": "a calculated one from the Alexandria database"}, "ground_state": {"method": "r²SCAN", "program": "dft", "energy_above_hull_meV_per_atom": 0, "magnetic_order": "none"}, "notes_on_the_results": {"notes": ["The plasma frequency is 2.55 eV in the ab plane and 1.57 along c, with a root mean square of 2.27. On their own k-mesh, these sums have 0.14 states per eV and atom at the Fermi level.", "The resistivity times λ is 40.0 × 10⁻¹⁶ Ω m² in the ab plane and 92.0 along c, with a harmonic mean of 49.2."]}, "run_times": {"this_property": ["r²SCAN single point with band energies, 2 runs (8 atoms, 384 k-points): 24 s (bands at 65 k-points) and 26 s (bands at 160 k-points) on 4 vCPUs (Intel Xeon).", "r²SCAN single point with band energies (8 atoms, 384 k-points, bands at 320 k-points): 11 s on 16 vCPUs (Intel Xeon).", "BoltzTraP2, band interpolation and Boltzmann transport, 2 runs (8 atoms, 5 bands): 7 s (160 irreducible k-points) and 8 s (65 irreducible k-points) on 4 vCPUs (AMD EPYC).", "Together these used 7.3 vCPU-minutes."]}}